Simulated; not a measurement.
{"material": "PtSe₂ on InSe", "family": "stacked monolayers of unlike semiconductors", "design": {"first": "InSe", "second": "PtSe2"}, "what": "The band offsets of one monolayer on another. The barrier for an electron is the second sheet's conduction edge less the first's, and for a hole the first's valence edge less the second's. Where a sheet's two faces are of different elements, the one named last faces the other sheet. A polar sheet's free structure may be given either way up. No sheet's stability was tested. Structures are Cartesian, in Å.", "method": "Each free sheet is relaxed in r²SCAN+rVV10 within its structure type, after a rough relaxation in PBEsol. Its band edges against the vacuum are HSE06's, with r²SCAN's shift by spin–orbit coupling. A slightly strained common cell, relaxed in r²SCAN+rVV10, adds the dipole that joining makes. It stands for a twisted or incommensurate stack, on which the spacing and binding depend. The sheets' mixing of states and screening of each other are left out, as are excitons, and an alloy is one ordered cell. All is in VASP, without spin polarisation.", "check_against_measurements": {"summary": "No barrier for electrons was scored against a measurement in this family. Five between dichalcogenides of Mo, W or Pt were missed by 0.07 eV on average (Baranowski 2017, Li 2021, Catanzaro 2023, Zhao 2024, Zhang 2025). The one that was found for another sheet, from MoS₂ into BN, is converted from two measurements for holes that disagree (Xing 2020, Huberich 2026), and the calculation is 1.3 eV under their mean. The barrier for holes failed its check, mostly through doubtful measurements that it missed by up to 2.8 eV, as from WSe₂ into SnS₂ (Zribi 2019). It was 0.4 to 0.5 eV too small into BN from three dichalcogenides (Ulstrup 2019, Sushko 2020, Magorrian 2022), and 0.4 too large from MoSe₂ into PbI₂ (Xiao 2020). From WS₂ into GaS it is 0.97 eV, against 0.58 for stoichiometric GaS and 0.92 for a sulphur-poor film (Lu 2021). The least change below is a guess from those misses. No binding energy was checked.", "properties": {"barrier for electrons": {"bar": "unchecked", "least_change_taken_as_resolved": "0.6 eV"}}, "failed": {"barrier for holes": "an error in a change of 1.12 eV, against a bar of 0.35 and 1.07 for predicting no change, mostly through three doubtful measurements among nine"}}, "caution": "Some of these results are doubtful; see the notes after them.", "first": {"name": "InSe", "formula": "InSe", "structure_type": "like GaSe, with pairs of bonded cations", "edges_against_the_facing_vacuum_eV": {"r2SCAN": {"valence": -6.247, "conduction": -4.191}, "HSE06": {"valence": -6.51, "conduction": -4.098}, "HSE06_with_spin_orbit_shift": {"valence": -6.481, "conduction": -4.092}}, "edges_in_this_cell's_zone": ["0.26 Å⁻¹ from Γ", "Γ"], "gap_eV": 2.388, "least_direct_gap_eV": 2.426, "vacuum_rise_from_far_to_facing_side_eV": 0.0, "before_relaxing": {"symbols": ["Se", "In", "In", "Se"], "cell": [[4.0348, 0.0, 0.0], [-2.0174, 3.494239, 0.0], [0.0, 0.0, 19.238218]], "positions": [[0.0, 2.329493, 7.0], [0.0, 0.0, 8.199109], [0.0, 0.0, 11.039109], [0.0, 2.329493, 12.238218]]}, "relaxed": {"symbols": ["Se", "In", "In", "Se"], "cell": [[4.011502, 0.0, 0.0], [-2.005751, 3.474063, 0.0], [0.0, 0.0, 19.338105]], "positions": [[-0.0, 2.316042, 7.0], [-0.0, 0.0, 8.276036], [-0.0, 0.0, 11.062069], [-0.0, 2.316042, 12.338105]]}}, "second": {"name": "PtSe2", "formula": "PtSe2", "structure_type": "octahedra, like CdI₂", "edges_against_the_facing_vacuum_eV": {"r2SCAN": {"valence": -5.928, "conduction": -4.34}, "HSE06": {"valence": -6.099, "conduction": -4.167}, "HSE06_with_spin_orbit_shift": {"valence": -5.895, "conduction": -4.154}}, "edges_in_this_cell's_zone": ["Γ", "0.49 Å⁻¹ from Γ"], "gap_eV": 1.741, "least_direct_gap_eV": 2.075, "vacuum_rise_from_far_to_facing_side_eV": 0.0, "before_relaxing": {"symbols": ["Se", "Pt", "Se"], "cell": [[3.6608, 0.0, 0.0], [-1.8304, 3.170346, 0.0], [0.0, 0.0, 16.888908]], "positions": [[-0.0, 2.113564, 7.0], [0.0, 0.0, 8.444454], [1.8304, 1.056782, 9.888908]]}, "relaxed": {"symbols": ["Se", "Pt", "Se"], "cell": [[3.688999, 0.0, 0.0], [-1.844499, 3.194767, 0.0], [0.0, 0.0, 16.65252]], "positions": [[-0.0, 2.129845, 7.0], [-0.0, 0.0, 8.32626], [1.844499, 1.064922, 9.65252]]}}, "alignment": "type I, with both carriers lowest in PtSe₂", "barriers_from_first_into_second_eV": {"electron": -0.042, "hole": -0.606}, "stack": {"principal_strains": [[0.0216, 0.0216], [-0.0203, -0.0203]], "spacing_A": 3.467, "rigid_binding_meV_per_A2": 12.91, "rise_of_second_sheet_by_the_dipole_eV": 0.02, "before_relaxing": {"symbols": ["Se", "In", "In", "Se", "Se", "In", "In", "Se", "Se", "In", "In", "Se", "Se", "In", "In", "Se", "Se", "In", "In", "Se", "Se", "In", "In", "Se", "Se", "In", "In", "Se", "Se", "Pt", "Se", "Se", "Pt", "Se", "Se", "Pt", "Se", "Se", "Pt", "Se", "Se", "Pt", "Se", "Se", "Pt", "Se", "Se", "Pt", "Se", "Se", "Pt", "Se", "Se", "Pt", "Se"], "cell": [[10.842589, 0.0, 0.0], [5.421294, 9.389958, 0.0], [0.0, 0.0, 25.266625]], "positions": [[10.842589, 6.259972, 7.0], [12.39153, 8.048535, 8.276036], [12.39153, 8.048535, 11.062069], [10.842589, 6.259972, 12.338105], [10.068118, 2.235704, 7.0], [11.617059, 4.024268, 8.276036], [11.617059, 4.024268, 11.062069], [10.068118, 2.235704, 12.338105], [6.970236, 4.918549, 7.0], [8.519177, 6.707113, 8.276036], [8.519177, 6.707113, 11.062069], [6.970236, 4.918549, 12.338105], [6.195765, 0.894282, 7.0], [7.744706, 2.682845, 8.276036], [7.744706, 2.682845, 11.062069], [6.195765, 0.894282, 12.338105], [3.097882, 3.577127, 7.0], [4.646824, 5.36569, 8.276036], [4.646824, 5.36569, 11.062069], [3.097882, 3.577127, 12.338105], [7.744706, 8.942817, 7.0], [3.872353, 1.341423, 8.276036], [3.872353, 1.341423, 11.062069], [7.744706, 8.942817, 12.338105], [14.714942, 7.601395, 7.0], [0.0, 0.0, 8.276036], [0.0, 0.0, 11.062069], [14.714942, 7.601395, 12.338105], [5.731295, 5.386643, 18.266625], [3.924196, 6.429972, 16.940365], [3.924196, 4.343315, 15.614105], [9.345491, 5.386643, 18.266625], [7.538392, 6.429972, 16.940365], [7.538393, 4.343315, 15.614105], [12.959687, 5.386643, 18.266625], [11.152589, 6.429972, 16.940365], [11.152589, 4.343315, 15.614105], [3.924197, 2.256657, 18.266625], [2.117098, 3.299986, 16.940365], [2.117098, 1.213329, 15.614105], [7.538393, 2.256657, 18.266625], [5.731294, 3.299986, 16.940365], [5.731294, 1.213329, 15.614105], [11.152589, 2.256657, 18.266625], [9.345491, 3.299986, 16.940365], [9.345491, 1.213329, 15.614105], [7.538393, 8.516629, 18.266625], [0.31, 0.17, 16.940365], [5.731294, 7.473301, 15.614105], [11.152589, 8.516629, 18.266625], [3.924196, 0.17, 16.940365], [9.345491, 7.473301, 15.614105], [14.766785, 8.516629, 18.266625], [7.538393, 0.17, 16.940365], [12.959687, 7.473301, 15.614105]]}, "relaxed": {"symbols": ["Se", "In", "In", "Se", "Se", "In", "In", "Se", "Se", "In", "In", "Se", "Se", "In", "In", "Se", "Se", "In", "In", "Se", "Se", "In", "In", "Se", "Se", "In", "In", "Se", "Se", "Pt", "Se", "Se", "Pt", "Se", "Se", "Pt", "Se", "Se", "Pt", "Se", "Se", "Pt", "Se", "Se", "Pt", "Se", "Se", "Pt", "Se", "Se", "Pt", "Se", "Se", "Pt", "Se"], "cell": [[10.842589, 0.0, 0.0], [5.421294, 9.389958, 0.0], [0.0, 0.0, 25.468561]], "positions": [[10.841389, 6.260916, 7.0], [12.39226, 8.045024, 8.232179], [12.396363, 8.037223, 11.025299], [10.844166, 6.259459, 12.271651], [10.069278, 2.235813, 7.003418], [11.616554, 4.027534, 8.232228], [11.615773, 4.027567, 11.025366], [10.07303, 2.246929, 12.263039], [6.969589, 4.919765, 7.005492], [8.521587, 6.707646, 8.23388], [8.525286, 6.712953, 11.029051], [6.960115, 4.92511, 12.246615], [6.196119, 0.893912, 7.006713], [7.746748, 2.684341, 8.230751], [7.749911, 2.686694, 11.023833], [6.206289, 0.887758, 12.237422], [3.097064, 3.576115, 7.002982], [4.643395, 5.365916, 8.232233], [4.638193, 5.367521, 11.026398], [3.0908, 3.568901, 12.257735], [7.74411, 8.942022, 7.003629], [3.871319, 1.340298, 8.231995], [3.868081, 1.336861, 11.02623], [7.746691, 8.938006, 12.274637], [14.715963, 7.602363, 7.002317], [10.842543, 0.000287, 8.235181], [5.422197, 9.389721, 11.035704], [14.713903, 7.601537, 12.272291], [5.731426, 5.398704, 18.464544], [3.925614, 6.436705, 17.090368], [3.933078, 4.352138, 15.733508], [9.345097, 5.383079, 18.459791], [7.539552, 6.430087, 17.089714], [7.546561, 4.330568, 15.740356], [12.960071, 5.392233, 18.458101], [11.15023, 6.428697, 17.08758], [11.15508, 4.34, 15.718499], [3.918885, 2.256297, 18.467194], [2.119, 3.301868, 17.091466], [2.116639, 1.221638, 15.720315], [7.543328, 2.25346, 18.468561], [5.731636, 3.303163, 17.109395], [5.722157, 1.220431, 15.746152], [11.162375, 2.251131, 18.462226], [9.350917, 3.293256, 17.097177], [9.338603, 1.203527, 15.729566], [7.533112, 8.512796, 18.460972], [0.311912, 0.168679, 17.089219], [5.735539, 7.472427, 15.716147], [11.143762, 8.511438, 18.462269], [3.917264, 0.169837, 17.096199], [9.345674, 7.474103, 15.718817], [14.769545, 8.521465, 18.460546], [7.534398, 0.168188, 17.098796], [12.952089, 7.474786, 15.720617]]}}, "notes_on_the_results": {"warnings": ["One barrier is too near zero for this method to settle the type of alignment."]}, "run_times": ["r²SCAN+rVV10 relaxation of a free sheet in VASP, on 8×8 k-points (4 atoms): 367 s on 16 vCPUs (AMD EPYC).", "r²SCAN and HSE06 bands of a free sheet in VASP, on 12×12 k-points, 2 runs (3 to 4 atoms): 101 to 353 s each on 16 vCPUs (AMD EPYC).", "r²SCAN bands of a free sheet with spin–orbit coupling in VASP, on 24×24 k-points, 2 runs (3 to 4 atoms): 111 to 667 s each on 16 vCPUs (AMD EPYC).", "r²SCAN+rVV10 relaxation of a free sheet in VASP, on 9×9 k-points (3 atoms): 258 s on 16 vCPUs (Intel Xeon).", "r²SCAN+rVV10 search for the stack's spacing in VASP, on 2×2 k-points (55 atoms): 1,199 s on 16 vCPUs (Intel Xeon).", "r²SCAN+rVV10 relaxation of the stack in VASP, on 2×2 k-points, 2 runs (55 atoms): 1,307 to 2,677 s each on 16 vCPUs (AMD EPYC, Intel Xeon).", "r²SCAN+rVV10 energy and dipole of the stack in VASP, on 2×2 k-points (55 atoms): 465 s on 16 vCPUs (AMD EPYC).", "r²SCAN+rVV10 energy and dipole of the stack's lower sheet in VASP, on 2×2 k-points (28 atoms): 416 s on 16 vCPUs (AMD EPYC).", "r²SCAN+rVV10 energy and dipole of the stack's upper sheet in VASP, on 2×2 k-points (27 atoms): 408 s on 16 vCPUs (AMD EPYC)."]}